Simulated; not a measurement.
{"formula": "Ca3Sc2ZrAs6", "space_group": "C2/m", "property": "Bader charges", "method": {"name": "r²SCAN, with Bader's analysis of the density", "program": "our DFT code", "known_error": "In our tests on over 100 crystals, our DFT code's and VASP's mean charges of an element differed by 0.01 e in the median, and by about 0.3 e at most, in perchlorates, where our DFT code's match a calculation with all the electrons."}, "notes": ["A Bader charge is not an oxidation state: in a salt it's usually smaller, and in an alloy it also counts how the atoms share the space.", "Our own script averages the atoms' charges, and gives any maximum of the density on a bond between two like atoms of a non-metal or metalloid to those atoms.", "Electrons between the atoms, as in an electride, count as an atom's unless the density has a maximum there."], "values": {"mean_charges_e": {"Ca": 1.42, "Sc": 1.68, "Zr": 1.83, "As": -1.57}, "mean_basin_volumes_Å3": {"Ca": 13.8, "Sc": 11.3, "Zr": 14.5, "As": 33.5}}, "structure": {"cell": {"a": 6.903, "b": 11.943, "c": 7.156, "beta": 108.73}, "sites": [["Ca", "2a", 0, 0, 0], ["Ca", "4g", 0, 0.333, 0], ["Sc", "4h", 0, 0.1666, 0.5], ["Zr", "2d", 0, 0.5, 0.5], ["As", "4i", 0.243, 0, 0.7234], ["As", "8j", 0.2403, 0.3342, 0.7237]], "relaxed_in": "r²SCAN", "starting_structure": "a calculated one from the Alexandria database"}, "ground_state": {"method": "r²SCAN", "program": "our DFT code", "energy_above_hull_meV_per_atom": 69, "magnetic_order": "none"}, "run_times": {"this_property": ["Our DFT code, r²SCAN single point with Bader charges (12 atoms, 7×7×7 k-mesh): 24 s on 16 vCPUs (AMD EPYC)."]}}